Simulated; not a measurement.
{"property": "core-level binding energies and their shifts (XPS)", "surface": "bare Cu(111)", "species": "PCl3 (phosphorus trichloride), after a reaction on the surface. It is split into P (bonded to the surface's Cu) and 3 × Cl (bonded to the surface's Cu). Within the adsorbate 3 P–Cl bonds opened.", "structure_from": "r²SCAN+rVV10 in our DFT code relaxed it, after a search with a learned potential. That search was for the whole adsorbate and met this product on the way, so other products may lie lower, and the barrier to it wasn't calculated. In that functional it lies at -4.28 eV from the clean slab and the free adsorbate.", "series": ["Core levels of the products of the adsorption of compounds of P on bare Cu(111), changing the ligands", "Core levels of the products of the adsorption of the compounds MCl3 on bare Cu(111), changing the central atom M", "Core levels of the products of the adsorption of PCl3 on the close-packed faces of bare metals, changing the metal", "Core levels of the products of the adsorption of PCl3 on the metals, nitrides and oxides that meet in selective deposition, changing the surface"], "slab": "The slab was cut from the bulk crystal, with 4 atomic layers. The lowest 2 are held at the bulk's places. Here its cell has 64 Cu, P and 3 Cl in all, on 0.88 nm², which makes 1.14 of the added species per nm².", "definition": "A binding energy is the energy that takes one electron out of that atom's core shell, with the other electrons relaxed and the nuclei held, as in the main line of an X-ray photoelectron spectrum (XPS). It counts from the Fermi level. For a shift from a gas, the clean face's work function is added. A shift is this line less the other, so that a positive one is a higher binding energy. Its initial-state part is the change in the depth of the shell's Kohn–Sham level without a hole, and its final-state part is the rest, which is negative where the hole is better screened. Satellites, multiplets and vibrations are left out.", "method": "Plane-wave PAW DFT in VASP 6.6.1, in r²SCAN, RPBE and PBEsol, all on that one structure, with a cutoff of 450 eV, real-space projectors, Gaussian smearing of 0.15 eV, a shifted 4×4 mesh, and the Coulomb kernel cut off across the vacuum. The PAW files are Cu, P_GW and Cl_GW. Each energy is the difference of two self-consistent total energies, with and without the hole (ΔSCF). The hole is spherical and has no spin, and the rest of the core is frozen. The runs have no spin. The electron goes to the Fermi level. Our own classical correction, for a charge and its mirror image with the calculated dipole, takes out the repulsion of the hole's periodic images. Charges are Bader's, from critic2, and count the hole's own. They're only a rough guide to a shift, since a hole makes its atom's basin swell, and the border between two atoms of one element moves easily. So a species' gain of Bader electrons overstates what the hole draws from the slab, most of all where its atom is bonded to the surface. A bond here is a distance within about 0.4 Å of the sum of two covalent radii.", "scale": "The calculation gives only differences, so each functional is made to match one measured line of each element, which no shift depends on: P 2p3/2 at 137.04 eV in PH3 gas (our estimate from the 136.87 eV of Perry et al., 1974, on a later calibration); Cl 2p3/2 at 207.39 eV in HCl gas (as given by Beach, 1985); Cu 2p3/2 at 932.7 eV from the Fermi level in copper (as given by the X-Ray Data Booklet).", "known_errors": "Our lab check was on faces of metals, clean and with atoms or small molecules. r²SCAN missed 19 measured shifts of the substrate's own top atoms by 0.07 eV on average, or 20% of their mean size (RPBE by 0.06 eV and PBEsol by 0.06 eV), and by 0.1 at most, and had the right sign in 15 of the 15 of 0.2 eV or more. It missed 34 binding energies by 0.20 eV on average, or 0.05% (RPBE by 0.26 eV and PBEsol by 0.27 eV), and by 0.7 at most. In a change of those from one species or surface to another it missed by 0.29 eV, or 23% of the changes' mean size. That met our own marks. It had no case like this one, with such a species on this sort of substrate, so these values' errors may be larger. On the molecules by which we chose the PAW files, r²SCAN's shifts differed on average from those of all-electron PySCF, whose whole core relaxes, by 0.25 eV for P (7%; 6 molecules; 0.10 eV in the final-state part alone), 0.09 eV for Cl (3%; 7 molecules; 0.03 eV in the final-state part alone) and 0.09 eV for Cu (16%; 3 molecules; 0.10 eV in the final-state part alone). In tests on Al, Cu or Ru, a line moved by 0.02 eV on average and 0.07 at most with the holes twice as far apart, at the same coverage (6 holes, in PBEsol); by 0.01 eV on average and 0.02 at most with a finer k-mesh (6 holes, in PBEsol); by 0.04 eV on average and 0.14 at most with a cutoff of 600 eV and exact projectors (6 holes, in r²SCAN). At the top of a tall species the holes' distance moved one by 0.11 eV. No thicker slab of a metal was tested. No shift of a surface species from a free molecule was checked against measurements, and such a one also has the error of the face's vacuum level. The lines are for this coverage, and include the field of the species in the other cells. In three PBEsol tests outside metals, a quarter of the coverage moved a line by 0.14 to 0.37 eV, or 14 to 27% of the species' change to the vacuum level. A line also depends on its structure: bonds 0.02 Å shorter moved one molecule's Hf 4f by 0.22 eV.", "substrate": {"about": "Its own lines are of a hole in a supercell of 64 atoms of the bulk crystal, at the slab's calculated lattice. The scales' crystals have lattices of their own, so even a pure metal's line can differ a little from the one that sets its scale.", "binding_energy_eV": {"Cu 2p3/2": {"r²SCAN": 932.8, "RPBE": 932.81, "PBEsol": 932.81}}, "clean_face's_work_function_eV": {"r²SCAN": 4.85, "RPBE": 4.61, "PBEsol": 4.92}, "work_function_with_the_species_in_r²SCAN_eV": 5.37}, "lines": [{"line": "P 2p3/2", "atom": "P1", "which_is": "P, bonded to 4 Cu of the surface", "atoms_like_it_with_itself": 1, "bond_lengths_ang": {"surface Cu": [2.16, 2.16, 2.34, 2.65]}, "height_over_the_clean_face's_outermost_heavy_atom_ang": 1.6, "binding_energy_eV": {"r²SCAN": 127.75, "RPBE": 127.9, "PBEsol": 128.07}, "shifts": [{"from": "free PCl3's P bonded to 3 Cl", "eV": {"r²SCAN": -7.26, "RPBE": -7.13, "PBEsol": -6.74}, "initial-state_part_in_r²SCAN_eV": -3.1, "final-state_part_in_r²SCAN_eV": -4.16}], "in_r²SCAN": {"bader_charge_without_and_with_the_hole_e": [-0.27, -0.59], "species'_gain_of_bader_electrons_with_the_hole": 1.32, "correction_for_the_hole's_images_already_included_eV": 0.0}}, {"line": "Cl 2p3/2", "atom": "Cl2", "which_is": "Cl, bonded to 3 Cu of the surface", "atoms_like_it_with_itself": 3, "bond_lengths_ang": {"surface Cu": [2.32, 2.34, 2.4]}, "height_over_the_clean_face's_outermost_heavy_atom_ang": 1.9, "binding_energy_eV": {"r²SCAN": 198.24, "RPBE": 198.31, "PBEsol": 198.33}, "shifts": [{"from": "free PCl3's Cl bonded to P", "eV": {"r²SCAN": -3.31, "RPBE": -3.37, "PBEsol": -3.13}, "initial-state_part_in_r²SCAN_eV": -0.44, "final-state_part_in_r²SCAN_eV": -2.87}], "in_r²SCAN": {"bader_charge_without_and_with_the_hole_e": [-0.52, -0.01], "species'_gain_of_bader_electrons_with_the_hole": 0.61, "range_of_the_like_atoms'_initial-state_shifts_from_this_one_eV": [0.0, 0.11], "correction_for_the_hole's_images_already_included_eV": -0.01}}, {"line": "Cu 2p3/2", "atom": "Cu3", "which_is": "surface Cu bonded to 9 Cu, and to Cl and P of the species", "atoms_like_it_with_itself": 1, "bond_lengths_ang": {"Cu": "2.47 to 2.70", "species Cl": [2.4], "species P": [2.65]}, "height_over_the_clean_face's_outermost_heavy_atom_ang": 0.2, "binding_energy_eV": {"r²SCAN": 932.49, "RPBE": 932.5, "PBEsol": 932.52}, "shifts": [{"from": "the substrate's own line", "eV": {"r²SCAN": -0.31, "RPBE": -0.31, "PBEsol": -0.29}, "initial-state_part_in_r²SCAN_eV": -0.43, "final-state_part_in_r²SCAN_eV": 0.12}], "in_r²SCAN": {"bader_charge_without_and_with_the_hole_e": [0.24, 0.74], "correction_for_the_hole's_images_already_included_eV": 0.0}}, {"line": "Cu 2p3/2", "atom": "Cu4", "which_is": "surface Cu bonded to 9 Cu, and to Cl of the species", "atoms_like_it_with_itself": 8, "bond_lengths_ang": {"Cu": "2.47 to 2.62", "species Cl": [2.34]}, "height_over_the_clean_face's_outermost_heavy_atom_ang": 0.0, "binding_energy_eV": {"r²SCAN": 932.59, "RPBE": 932.59, "PBEsol": 932.59}, "shifts": [{"from": "the substrate's own line", "eV": {"r²SCAN": -0.22, "RPBE": -0.22, "PBEsol": -0.22}, "initial-state_part_in_r²SCAN_eV": -0.37, "final-state_part_in_r²SCAN_eV": 0.15}], "in_r²SCAN": {"bader_charge_without_and_with_the_hole_e": [0.15, 0.64], "range_of_the_like_atoms'_initial-state_shifts_from_this_one_eV": [-0.08, 0.07], "correction_for_the_hole's_images_already_included_eV": 0.0}}, {"line": "Cu 2p3/2", "atom": "Cu5", "which_is": "surface Cu bonded to 9 Cu, and to P of the species", "atoms_like_it_with_itself": 1, "bond_lengths_ang": {"Cu": "2.51 to 2.59", "species P": [2.34]}, "height_over_the_clean_face's_outermost_heavy_atom_ang": 0.1, "binding_energy_eV": {"r²SCAN": 932.69, "RPBE": 932.71, "PBEsol": 932.71}, "shifts": [{"from": "the substrate's own line", "eV": {"r²SCAN": -0.11, "RPBE": -0.1, "PBEsol": -0.1}, "initial-state_part_in_r²SCAN_eV": -0.07, "final-state_part_in_r²SCAN_eV": -0.04}], "in_r²SCAN": {"bader_charge_without_and_with_the_hole_e": [0.07, 0.56], "correction_for_the_hole's_images_already_included_eV": 0.0}}, {"line": "Cu 2p3/2", "atom": "Cu6", "which_is": "surface Cu bonded to 9 Cu, and to P of the species", "atoms_like_it_with_itself": 2, "bond_lengths_ang": {"Cu": "2.42 to 2.81", "species P": [2.16]}, "height_over_the_clean_face's_outermost_heavy_atom_ang": -0.1, "binding_energy_eV": {"r²SCAN": 932.99, "RPBE": 933.01, "PBEsol": 933.02}, "shifts": [{"from": "the substrate's own line", "eV": {"r²SCAN": 0.19, "RPBE": 0.2, "PBEsol": 0.2}, "initial-state_part_in_r²SCAN_eV": 0.31, "final-state_part_in_r²SCAN_eV": -0.12}], "in_r²SCAN": {"bader_charge_without_and_with_the_hole_e": [0.0, 0.5], "range_of_the_like_atoms'_initial-state_shifts_from_this_one_eV": [0.0, 0.09], "correction_for_the_hole's_images_already_included_eV": 0.0}}], "agreement_of_the_functionals": {"shifts_whose_sign_they_agree_on": 6, "shifts_whose_sign_they_disagree_on": 0, "their_mean_span": "0.14 eV, or 7% of the shifts' mean size"}, "clean_face's_top_atoms'_binding_energies_in_r²SCAN_eV": ["Cu bonded to 9 Cu, 0.0 Å deep: 932.48", "Cu bonded to 12 Cu, 2.0 Å deep: 932.77"], "structure": {"about": "In Å, with z along the outward normal. The atoms with lines are numbered, and the rest of the species and the slab's nearest atoms follow.", "cell_ang": [[10.07, 0.0, 0.0], [-5.035, 8.721, 0.0], [0.0, 0.0, 19.0]], "atoms": ["P1 0.00 0.00 0.00", "Cl2 -3.47 1.97 0.32", "Cu3 -1.96 1.16 -1.36", "Cu4 -3.30 3.40 -1.53", "Cu5 1.60 -0.92 -1.44", "Cu6 -0.91 -1.08 -1.64", "Cl -4.64 -1.68 0.29", "Cl -5.98 4.77 0.30", "Cu 0.49 1.36 -1.61", "Cu -4.63 1.21 -1.54", "Cu -5.90 3.35 -1.55", "Cu -3.36 -0.96 -1.53", "Cu -7.18 5.54 -1.57", "Cu -4.66 -3.17 -1.52", "Cu -5.97 -0.94 -1.51", "Cu -4.60 5.57 -1.49", "Cu -0.85 -2.46 -3.62", "Cu -2.13 -0.24 -3.57", "Cu -0.84 3.43 -1.60", "Cu -2.12 4.11 -3.59", "Cu -2.14 5.59 -1.60", "Cu -3.33 1.92 -3.55", "Cu -4.60 4.11 -3.56", "Cu 0.41 -0.23 -3.61", "Cu 2.92 1.23 -1.59", "Cu 1.64 -2.41 -3.56", "Cu 2.92 -0.26 -3.56", "Cu -0.86 1.93 -3.59", "Cu 1.67 3.43 -1.62", "Cu -8.39 6.30 -3.57", "Cu 4.21 1.94 -3.57"]}, "run_times": ["the ground state of a slab in VASP, in PBEsol and then RPBE and then r²SCAN (68 atoms): 1,505 s on 16 vCPUs (Intel Xeon).", "a core hole of a slab in VASP, in PBEsol and then RPBE and then r²SCAN, 6 runs (68 atoms): 1,372 to 2,167 s each on 16 vCPUs (AMD EPYC, Intel Xeon)."]}